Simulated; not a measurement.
{"formula": "Sr8Bi5Sb", "space_group": "I-4", "property": "electric field gradients and quadrupole couplings", "method": {"name": "r²SCAN+rVV10", "program": "dft", "known_error": "In our tests on 74 crystals, 83 quadrupole couplings of various elements lay typically 10% from the measured ones, and within 25% four times in five, though small ones can be far off."}, "notes": ["The gradients are for atoms at rest. Vzz is the tensor's principal value of largest size. A coupling is the size of eQVzz/h, for the isotope's tabulated quadrupole moment Q (Stone, IAEA, INDC(NDS)-0833, 2021, and for Bi arXiv:2503.19488). A site's number counts its element's sites in the structure's order. The gradients are calculated with harder PAW data than usual, which can change the gradients at elements other than Bi by about a tenth.", "Spin–orbit coupling is left out, which can move the gradients at and beside Bi and Sb. In our tests it moved some heavy elements' by next to nothing, and Bi's in Bi₂Se₃ by over half."], "caution": "Some of these results are doubtful; see the notes after them.", "values": {"sites": {"Sr1": {"Vzz_1e21_V_per_m2": -1.76, "asymmetry": 0.41, "isotope": "87Sr", "quadrupole_coupling_size_MHz": 13.0, "highest_NQR_line_MHz": 2.13}, "Sr2": {"Vzz_1e21_V_per_m2": -1.88, "asymmetry": 0.17, "isotope": "87Sr", "quadrupole_coupling_size_MHz": 13.9, "highest_NQR_line_MHz": 2.31}, "Bi1": {"Vzz_1e21_V_per_m2": 12.0, "asymmetry": 0.0, "Vzz_axis": "along c", "isotope": "209Bi", "quadrupole_coupling_size_MHz": 122, "highest_NQR_line_MHz": 20.4}, "Bi2": {"Vzz_1e21_V_per_m2": 12.0, "asymmetry": 0.66, "Vzz_axis": "at 71° to its shortest bond (to Sr)", "isotope": "209Bi", "quadrupole_coupling_size_MHz": 123, "highest_NQR_line_MHz": 19.7}, "Sb": {"Vzz_1e21_V_per_m2": 5.17, "asymmetry": 0.0, "isotope": "121Sb", "quadrupole_coupling_size_MHz": 67.9, "highest_NQR_line_MHz": 20.4}}}, "structure": {"cell": {"a": 10.072, "c": 10.086}, "sites": [["Sr", "8g", 0.0723, 0.1803, 0.3023], ["Sr", "8g", 0.0728, 0.3248, 0.9511], ["Bi", "2a", 0, 0, 0], ["Bi", "8g", 0.1238, 0.2504, 0.6268], ["Sb", "2c", 0, 0.5, 0.25]], "relaxed_in": "r²SCAN+rVV10", "starting_structure": "a calculated one from the Alexandria database"}, "ground_state": {"method": "r²SCAN+rVV10", "program": "dft", "energy_above_hull_meV_per_atom": 23, "magnetic_order": "none"}, "notes_on_the_results": {"notes": ["By Löwdin's projections, Bi1's p orbital along the axis of Vzz holds 1.27 electrons, and the two across it 1.30 each on average; Bi2's p orbital along the axis of Vzz holds 1.27 electrons, and the two across it 1.30 each on average. These counts move charge from anions to cations, so they compare only between sites with like neighbours, and to about 0.03 electron. In our tests an imbalance of under 0.2 electron followed the gradient poorly.", "At Sr1, Sr2 and Sb, a coarser mesh of k-points may change the gradient by up to a quarter, or by 0.04 × 10²¹ V/m² where it is small.", "The remaining notes are on the crystal's structure and ground state.", "The ground state's Fermi level lies about 0.6 eV below a gap of about 1.5 eV, with 2 holes between them for every 14 atoms.", "Spin–orbit coupling takes the ground state's density of states at the Fermi level from 0.79 to 0.37 per eV per atom. So large a change may come from a sharp peak, and is then unreliable."]}, "run_times": {"this_property": ["r²SCAN+rVV10 single point with electric field gradients, 2 runs (14 atoms, 800 eV cutoff): 42 s (192 k-points) and 2.3 min (500 k-points) on 16 vCPUs (AMD EPYC).", "r²SCAN+rVV10 single point (14 atoms, 192 k-points): 25 s on 16 vCPUs (AMD EPYC).", "Together these used 55 vCPU-minutes."]}}